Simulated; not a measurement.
{"fragment": "SiH3SiHSiH3", "formula": "Si3H7", "covered_by": "Ni*, 18 in the cell, or 15.6 a nm²", "face": "NiSi₂(111)", "about": "Part of a network of reactions for the thermal atomic layer deposition of NiSi2 on itself. The slab was cut from the crystal at rev-vdW-DF2's lattice (a = 5.437 Å), and is 10.9 Å thick, with its lowest 50% of atoms held and Si outermost. In rev-vdW-DF2 it had the lowest surface energy of 18 endings of 9 low-index faces that aren't polar, each in its smallest cell, at chemical potentials midway between those of the film's equilibria with its two neighbouring solids. In rev-vdW-DF2's tests of this slab with Cl, CO and an adatom, a finer k-mesh than the energies' moved an energy of adsorption by up to 0.02 eV (2.5%), a wider cell (where the site was the same) by 0.009 eV (1.1%), and more held layers by 0.01 eV (1.2%), where the percentages are of those energies' mean size.", "method": "Plane-wave PAW DFT in our DFT code. rev-vdW-DF2 made the structures and vibrations, from starts that learned potentials proposed, and r²SCAN+rVV10, optB88-vdW and RPBE are single points on those structures. optB88-vdW is close kin to rev-vdW-DF2, so their agreement shows little. RPBE has no dispersion, so it binds large fragments too weakly, to the slab and to each other. A star marks what is adsorbed. Energies are electronic, with no zero-point energy unless they say so. PET-MAD ran with D3 dispersion. The slab is Ni36Si72, with its lowest 54 atoms held, in a cell of 1.15 nm² by 30 Å, with a dipole correction. Its k-mesh is 2×2 shifted for structures and 3×3 shifted for energies, which are extrapolated from a Gaussian smearing of 0.2 eV. Each energy had a search for lower electronic states. rev-vdW-DF2's also tested for a magnet, and the other methods have spin only where it found one. But r²SCAN+rVV10, which favours magnets, was tried with spin on this layer in any case. In a bond or a structure the slab's atoms are marked (s) and the layer's (l), and z is from the slab's highest atom under the layer alone. Atoms count as bonded within 1.22 times the sum of their covalent radii plus 0.1 Å, and hollows of different stacking aren't told apart. Wavenumbers are with the slab held still, so by the reduced mass the stretch of a bond to one of its atoms is too low, by up to about half where that atom is much the lighter. The layer is held still too, so the stretch of a heavy atom's bond to one of its light atoms can be several times too low. The layer serves as the surface. Its atoms stay near their places in the lowest arrangement found in which all touch the slab, and none of the slab's moves by over about 1.8 Å. Each energy is taken against that layer alone. Whatever the equation names is added to the whole layer. Whether such a layer would form, or last at a process's temperature, isn't tested here.", "the_layer_alone_in_rev-vdW-DF2": {"copies_by_their_bonds": {"Ni to 3 Ni and 4 Si": 9, "Ni to 1 Ni and 3 Si": 9}, "contacts_of_bonding_length_between_copies": {"Ni–Ni": 27}, "it_rebuilds_the_face": "It moves atoms of the slab by up to about 1.4 Å."}, "known_errors": ["Against 9 binding energies of H, O and small molecules on Ru, Rh and Ir, derived from measurements, the mean absolute error was 0.33 eV (29% of the mean size) in rev-vdW-DF2, 0.49 (43%) in r²SCAN+rVV10, 0.33 (29%) in optB88-vdW and 0.29 (25%) in RPBE. In rev-vdW-DF2, all of them were too strong. RPBE's error is mostly that of NH₃ and two alkanes, which it binds too weakly or not at all. In rev-vdW-DF2, 7 differences between them of over 0.2 eV (0.61 on average) were 25% off, and 100% had the right sign. So rev-vdW-DF2 missed our pass mark (0.2 eV and 25%, with differences under 50% off and 85% right in sign). Trends between faces are barely tested. No measured case had a halogen, a precursor or a large ligand, or was on Mo or a compound.", "That check is of clean faces. Among spectators only two values were checked, water's binding among O on Ru and CO's barrier to burning among O on Rh (with 0.44 of a layer, against the measured 0.5), and the mean absolute error was 0.18 eV (20% of the mean size) in rev-vdW-DF2, 0.33 (37%) in r²SCAN+rVV10, 0.18 (21%) in optB88-vdW and 0.27 (30%) in RPBE. These are too few for a pass.", "A lower arrangement may exist. A fragment that is no step's reactant has seldom had such a start.", "Of 161 random states and tops on covered faces, a search twice as long from another seed found one lower by over 0.1 eV for 29 (18%), by 1.12 eV at most, and only a higher one for 25. It found one for 1 of the 2 that had none.", "In 14 random cases with no spin in the narrower cells, VASP's r²SCAN+rVV10 gave the saddles' heights over their two ends within 0.008 eV of this program's on average (1.0% of their mean size), and 0.04 eV at worst."], "search": "The learned potential PET-MAD relaxed 112 starts, and then 64 changes to the lowest. Another learned potential relaxed the lowest again, with more starts. DFT relaxed 4 of the proposed structures.", "reaction": "3 SiH4(g) → SiH3SiHSiH3* + 2.5 H2(g)", "its_energy_eV": {"covered": {"rev-vdW-DF2": -2.75, "r²SCAN+rVV10": -3.51, "optB88-vdW": -2.07, "RPBE": -1.31, "range": "2.20 eV, 91% of their mean size (1.44 eV without RPBE)", "signs": "agree"}, "clean": {"rev-vdW-DF2": -0.85, "r²SCAN+rVV10": -0.9, "optB88-vdW": -0.89, "RPBE": -0.02}}, "rise_from_the_clean_face_eV": {"rev-vdW-DF2": -1.9, "r²SCAN+rVV10": -2.61, "optB88-vdW": -1.19, "RPBE": -1.29, "range": "1.42 eV, 81% of their mean size (1.42 eV without RPBE)", "signs": "agree"}, "in_rev-vdW-DF2": {"bonded": "Si to 4 Ni and 1 Si; H to 1 Ni (×4); Si to 5 Ni and 1 Si; Si to 1 Ni", "bonded_on_the_clean_face": "Si to 1 Si", "bonds_to_the_slab_Å": {"Si1–Ni(l)": [2.27, 2.31, 2.5, 2.51], "Si1–Si(s)": [2.8], "H2–Ni(l)": [1.56], "H3–Ni(l)": [1.57], "Si5–Ni(l)": [2.27, 2.29, 2.34, 2.66, 2.71], "Si5–Si(s)": [2.51], "H6–Ni(l)": [1.54], "Si7–Ni(l)": [2.37], "H9–Ni(l)": [1.64]}, "own_bonds_Å": {"Si1–H2": 1.73, "Si1–H3": 1.74, "Si1–H4": 1.49, "Si1–Si5": 2.85, "Si5–H6": 1.83, "Si5–Si7": 2.31, "Si7–H8": 1.49, "Si7–H9": 1.62, "Si7–H10": 1.49}, "bader_charge_e": 0.39, "bader_charges_e": {"Si1": 1.61, "Si5": 0.5, "Si7": 1.86}, "work_function_eV": {"the_layer_alone": 4.96, "with_it": 4.65}, "wavenumbers_cm-1": "65 141 171 197 219 237 264 273 301 424 459 470 487 516 529 576 639 694 704 885 984 1019 1273 1531 1596 1636 1688 2119 2150 2174", "structure_Å": "Si1 0.00 0.00 1.78; H2 -1.24 -1.17 2.09; H3 1.32 -1.09 2.07; H4 -0.04 0.49 3.19; Si5 2.36 1.53 1.33; H6 0.97 2.51 2.00; Si7 3.81 2.08 3.05; H8 4.42 0.91 3.75; H9 5.06 2.71 2.24; H10 3.40 3.16 3.99; Si(s) -1.80 1.33 0.10; Ni(l) 0.02 0.20 -0.72; Ni(l) 1.92 -0.67 0.69; Ni(l) -1.71 -0.94 0.62; Ni(l) 0.29 2.21 0.65; Si(s) 2.00 1.28 -1.14; Ni(l) 3.93 0.27 -0.47; Ni(l) 2.18 3.46 -0.49; Ni(l) 4.32 2.55 0.79"}, "doubts": ["Some of these results are doubtful; see the notes after them."], "notes_on_the_results": {"doubts": ["SiH3SiHSiH3* moves an atom of the slab or the layer by 1.13 Å, so it doesn't simply lie on the face as that was cut.", "In rev-vdW-DF2 2 of 4 starts of SiH3SiHSiH3* didn't stay as they were. The lowest of those became SiH3SiH* + SiH3*, 0.98 eV below the given state, which may be short-lived."]}, "run_times": ["a search for a fragment's layers with the learned potential PET-MAD (135 atoms): 3,081 s on 16 vCPUs (AMD EPYC).", "anneals by molecular dynamics, and relaxations with a learned potential, and not DFT (126 atoms): 50 s on one shared H100.", "relaxations with a learned potential, and not DFT, 2 runs (126 to 136 atoms): 1 to 28 s each on one shared H100.", "rev-vdW-DF2 relaxation of a slab in our DFT code, 7 runs (126 to 136 atoms): 175 to 629 s each on 16 vCPUs (AMD EPYC, Intel Xeon).", "rev-vdW-DF2 single point on a slab in our DFT code, with a search for lower electronic states, 5 runs (126 to 136 atoms): 41 to 1,120 s each on 16 vCPUs (AMD EPYC, Intel Xeon).", "a search for a fragment's poses with the learned potential PET-MAD (136 atoms): 1,622 s on 16 vCPUs (Intel Xeon).", "r²SCAN+rVV10 single point on a slab in our DFT code, with a search for lower electronic states, 2 runs (126 to 136 atoms): 452 to 563 s each on 16 vCPUs (Intel Xeon).", "optB88-vdW single point on a slab in our DFT code, with a search for lower electronic states, 2 runs (126 to 136 atoms): 110 to 204 s each on 16 vCPUs (Intel Xeon).", "RPBE single point on a slab in our DFT code, with a search for lower electronic states, 2 runs (126 to 136 atoms): 60 to 98 s each on 16 vCPUs (AMD EPYC, Intel Xeon).", "r²SCAN+rVV10 single point on a slab in our DFT code, with a search for lower electronic states, 2 runs (126 to 136 atoms): 390 to 729 s each on 32 vCPUs (AMD EPYC, Intel Xeon).", "rev-vdW-DF2 force constants of an adsorbate by finite differences in our DFT code, 2 runs (136 atoms): 508 to 2,133 s each on 16 vCPUs (AMD EPYC, Intel Xeon)."]}